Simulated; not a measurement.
{"formula": "V5W4Zn", "space_group": "P4/mmm", "property": "electric field gradients and quadrupole couplings", "method": {"name": "r²SCAN", "program": "dft", "known_error": "In our tests on 74 crystals, none a known magnet or with a U, 83 quadrupole couplings lay typically 10% from the measured ones, but small ones can be far off, and in four salts with nearly degenerate d orbitals Fe's Mössbauer splittings were mostly 1.6 to 3 times too large."}, "notes": ["The gradients are for atoms at rest. Vzz is the tensor's principal value of largest size. A coupling is the size of eQVzz/h, for the isotope's tabulated quadrupole moment Q (Stone, IAEA, INDC(NDS)-0833, 2021). A site's number counts its element's sites in the structure's order.", "Spin–orbit coupling is left out, which can move the gradients at and beside W. In our tests it moved some heavy elements' by next to nothing, and Bi's in Bi₂Se₃ by over half.", "We haven't compared a gradient at W1 and W2 with measurement, so the known error doesn't cover it.", "The gradients are those of the magnetic state, whose order, uneven filling of the orbitals or slight distortion can give a site a gradient or an asymmetry that the structure's symmetry forbids. Where it makes a site's atoms differ, the largest is given. An NQR line leaves out the hyperfine field of that order, which would split it."], "caution": "Some of these results are doubtful; see the notes after them.", "structure": {"cell": {"a": 3.085, "c": 15.047}, "sites": [["V", "1a", 0, 0, 0], ["V", "2g", 0, 0, 0.2035], ["V", "2g", 0, 0, 0.4012], ["W", "2h", 0.5, 0.5, 0.1012], ["W", "2h", 0.5, 0.5, 0.3053], ["Zn", "1d", 0.5, 0.5, 0.5]], "relaxed_in": "r²SCAN", "starting_structure": "a calculated one from the Alexandria database"}, "values": {"sites": {"V1": {"Vzz_1e21_V_per_m2": 0.07, "asymmetry": 0.0, "Vzz_axis": "along c", "isotope": "51V", "quadrupole_coupling_size_MHz": 0.087, "highest_NQR_line_MHz": 0.019}, "V2": {"Vzz_1e21_V_per_m2": -0.5, "asymmetry": 0.0, "Vzz_axis": "along c (towards a neighbouring V)", "isotope": "51V", "quadrupole_coupling_size_MHz": 0.623, "highest_NQR_line_MHz": 0.133}, "V3": {"Vzz_1e21_V_per_m2": 0.4, "asymmetry": 0.0, "Vzz_axis": "along c", "isotope": "51V", "quadrupole_coupling_size_MHz": 0.498, "highest_NQR_line_MHz": 0.107}, "W1": {"Vzz_1e21_V_per_m2": -2.24, "asymmetry": 0.0}, "W2": {"Vzz_1e21_V_per_m2": 6.76, "asymmetry": 0.0}, "Zn": {"Vzz_1e21_V_per_m2": -1.75, "asymmetry": 0.0, "isotope": "67Zn", "quadrupole_coupling_size_MHz": 5.17, "highest_NQR_line_MHz": 1.55}}}, "ground_state": {"method": "r²SCAN", "program": "dft", "energy_above_hull_meV_per_atom": 34, "magnetic_order": "antiferromagnetic"}, "notes_on_the_results": {"notes": ["At V1, a coarser mesh of k-points changes the gradient by 54%.", "At V2, a coarser mesh of k-points changes the gradient by 8%.", "By Löwdin's projections, V1's d orbitals hold 3.98 electrons, and dxy + dx²−y² − (dxz + dyz)/2 − dz² is 0.00, with z along the axis of Vzz; V2's d orbitals hold 3.96 electrons, and dxy + dx²−y² − (dxz + dyz)/2 − dz² is −0.01, with z along the axis of Vzz; V3's d orbitals hold 4.06 electrons, and dxy + dx²−y² − (dxz + dyz)/2 − dz² is +0.02, with z along the axis of Vzz. These counts move charge from anions to cations, so they compare only between sites with like neighbours, and to about 0.03 electron. A positive imbalance makes Vzz more positive, but uneven p orbitals, which aren't counted, often outweigh it.", "At W1, W2 and Zn, a coarser mesh of k-points may change the gradient by up to a quarter, or by 0.04 × 10²¹ V/m² where it is small.", "The remaining notes are on the crystal's structure and ground state.", "DFT often gives a metal weak moments that the real one lacks, so this one's may not be real."]}, "run_times": {"this_property": ["r²SCAN single point with electric field gradients, 2 runs (10 atoms, spin-polarised): 82 s (1,350 k-points) and 1.9 min (2,704 k-points) on 16 vCPUs (AMD EPYC).", "r²SCAN single point (10 atoms, 676 k-points, spin-polarised): 53 s on 16 vCPUs (AMD EPYC).", "Together these used 66 vCPU-minutes."]}}